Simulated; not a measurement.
{"formula": "SrCa3Rh", "space_group": "Pm-3m", "property": "electric field gradients and quadrupole couplings", "method": {"name": "r²SCAN", "program": "dft", "known_error": "In our tests on 74 crystals, none a known magnet or with a U, 83 quadrupole couplings lay typically 10% from the measured ones, but small ones can be far off, and in four salts with nearly degenerate d orbitals Fe's Mössbauer splittings were mostly 1.6 to 3 times too large."}, "notes": ["The gradients are for atoms at rest. Vzz is the tensor's principal value of largest size. A coupling is the size of eQVzz/h, for the isotope's tabulated quadrupole moment Q (Stone, IAEA, INDC(NDS)-0833, 2021)."], "caution": "Some of these results are doubtful; see the notes after them.", "values": {"sites": {"Sr": {"Vzz_1e21_V_per_m2": 0.0}, "Ca": {"Vzz_1e21_V_per_m2": -4.07, "asymmetry": 0.0, "Vzz_axis": "along ⟨100⟩ (towards a neighbouring Rh)", "isotope": "43Ca", "quadrupole_coupling_size_MHz": 4.02, "highest_NQR_line_MHz": 0.861}, "Rh": {"Vzz_1e21_V_per_m2": 0.0}}}, "structure": {"cell": {"a": 5.649}, "sites": [["Sr", "1a", 0, 0, 0], ["Ca", "3c", 0, 0.5, 0.5], ["Rh", "1b", 0.5, 0.5, 0.5]], "relaxed_in": "r²SCAN", "starting_structure": "a calculated one from the Alexandria database"}, "ground_state": {"method": "r²SCAN", "program": "dft", "energy_above_hull_meV_per_atom": 35, "magnetic_order": "ferromagnetic", "kind_of_order_is_decided_in_this_method": false}, "notes_on_the_results": {"notes": ["The run for the nuclei lost most of the crystal's weak moments, so its values aren't those of the magnetic state.", "Among the atoms of Ca, Vzz lies along 3 different directions.", "The remaining notes are on the crystal's structure and ground state.", "The magnetic order is undecided, since a rougher run with opposed spins, which are slight within the atomic spheres, ended near or below parallel spins and wasn't followed up. DFT often gives a metal weak moments that the real one lacks, so this one's may not be real."]}, "run_times": {"this_property": ["r²SCAN single point with electric field gradients (5 atoms, 2,916 k-points, spin-polarised): 19 s on 16 vCPUs (AMD EPYC).", "r²SCAN single point with electric field gradients (5 atoms, 11×11×11 k-mesh, spin-polarised): 75 s on 4 vCPUs (Intel Xeon).", "Together these used 10 vCPU-minutes."]}}